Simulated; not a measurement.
{"formula": "GaAlAs2", "space_group": "P-4m2", "property": "point defect", "of": {"defect": "As vacancy"}, "method": {"name": "DD-RSH-CAM supercell at one k-point, with the atoms relaxed from where r²SCAN left them after a search in PBEsol, and corrected for its size, with r²SCAN's changes of energy in a larger supercell of 96 atoms", "program": "VASP 6.6.1, with our DFT code for the band gap and the permittivities, and pydefect 0.10.1 for the correction", "known_error": "Seven anion vacancies' levels were 0.2 eV from measured ones on average; those tests had no larger supercell and no relaxation in the hybrid."}, "notes": ["Charges from +3 to −3 were calculated, in a supercell of 48 atoms whose images lie 10.6 Å apart. There, at one mean-value k-point, away from Γ, VASP relaxed 20 defect structures with PBEsol, and then, with r²SCAN, the best at each charge that the defect held. A relaxation stops, often at its first step in the second functional, once it is predicted to gain under 4 meV more in the first or 8 meV in the second, and that gain is counted. One that runs out of steps may have up to 50 meV left. The size correction (after Kumagai and Oba) uses a static permittivity of 11.7 to 11.8 by axis.", "Only the nearest neighbours are listed, so longer bonds may be left out.", "The remaining notes are on the crystal's structure and ground state.", "The gap in r²SCAN is typically 20 to 30% too narrow, by our tests."], "caution": "Some of these results are doubtful; see the notes after them.", "values": {"host_band_gap_eV": 2.01, "stable_charges": [3, 1, 0, -1, -2, -3], "further_charges_may_be_stable": true, "transition_levels": [{"charges": "+3/+1", "above_valence_band_eV": 0.28, "below_conduction_band_eV": 1.74}, {"charges": "+1/0", "above_valence_band_eV": 1.19, "below_conduction_band_eV": 0.83}, {"charges": "0/-1", "above_valence_band_eV": 1.23, "below_conduction_band_eV": 0.79}, {"charges": "-1/-2", "above_valence_band_eV": 1.72, "below_conduction_band_eV": 0.29}, {"charges": "-2/-3", "above_valence_band_eV": 1.91, "below_conduction_band_eV": 0.1}], "capture_of_a_carrier": {"charge_before": 0, "captures": "hole", "zero_phonon_line_eV": 1.19, "relaxation_energy_eV": 0.41, "mean_phonon_energy_meV": 22, "huang_rhys_factor": 18.6, "classical_barrier_to_nonradiative_capture_eV": 0.37, "emission_peak_if_radiative_eV": 0.78, "emission_width_at_300_K_eV": 0.35}}, "structure": {"cell": {"a": 4.013, "c": 5.668}, "sites": [["Ga", "1a", 0, 0, 0], ["Al", "1c", 0.5, 0.5, 0.5], ["As", "2g", 0, 0.5, 0.2507]], "relaxed_in": "r²SCAN", "starting_structure": "an ordered model of a disordered alloy, made by putting other elements into a structure from the Materials Project or the Crystallography Open Database and relaxing it with the learned potential PET-OMat"}, "ground_state": {"method": "r²SCAN", "program": "our DFT code", "energy_above_hull_meV_per_atom": 4, "magnetic_order": "none"}, "notes_on_the_results": {"notes": ["VASP then relaxed the perfect cell and seven of the defect's structures in DD-RSH-CAM, on the same lattice. The perfect cell's atoms moved by up to 0.02 Å, which gained 0.01 eV, and the defect's structures were given the same moves beforehand. The valence-band top is the perfect cell's highest level, moved by r²SCAN's step from its k-point to the true top. The gap of 2.01 eV is DD-RSH-CAM's by our DFT code on r²SCAN's structure, plus the 0.01 eV by which relaxing widened it at the cell's k-point. DD-RSH-CAM's share of exact exchange falls from 100% at short range to 10% at long range, which is the inverse of the crystal's electronic permittivity, and is half way between at 0.4 Å.", "With r²SCAN, VASP also relaxed the states that are stable or nearly so in a larger supercell, of 96 atoms whose images lie 13.9 Å apart, and corrected them likewise. That changed their energies by +0.04 eV at +3, +0.03 eV at +2, +0.05 eV at +1, +0.02 eV at 0, +0.10 eV at −1, −0.24 eV at −2 and −0.23 eV at −3. DD-RSH-CAM wasn't run in that cell, and its energies at those charges are given the same changes.", "As the Fermi level rises through the gap, the defect's charge goes from +3 to +1, then 0, then −1, then −2, then −3. (+3/+1) lies 0.28 eV above the valence-band top and 1.74 eV below the conduction-band bottom. It takes more than one electron at once, but there the charge +2 lies 0.08 eV higher, so near that a negative U isn't shown. (+1/0) lies 1.19 eV above the valence-band top and 0.83 eV below the conduction-band bottom. (0/−1) lies 1.23 eV above the valence-band top and 0.79 eV below the conduction-band bottom. (−1/−2) lies 1.72 eV above the valence-band top and 0.29 eV below the conduction-band bottom. (−2/−3) lies 1.91 eV above the valence-band top and 0.10 eV below the conduction-band bottom.", "Counting from the valence-band top, the study from r²SCAN's energies, in HSE06's gap of 1.8 eV, has (+3/+1) at 0.10 eV; (+1/0) at 1.00 eV; (0/−1) at 1.14 eV; (−1/−2) at 1.43 eV; (−2/−3) at 1.73 eV. That puts (+3/+1) 1.75 eV, (+1/0) 0.84 eV, (0/−1) 0.70 eV, (−1/−2) 0.41 eV and (−2/−3) 0.12 eV below HSE06's conduction-band bottom.", "At a charge of +3, its 2 nearest Al (at first 2.45 Å away) move about 0.55 Å outwards, and its 2 nearest Ga (at first 2.46 Å away) move about 0.55 Å outwards. At a charge of +1, its 2 nearest Al (at first 2.45 Å away) move about 0.35 Å inwards, and its 2 nearest Ga (at first 2.46 Å away) move about 0.2 Å outwards. At a charge of 0, with one unpaired electron and 38% of the atoms' spin on two Ga, its 2 nearest Al (at first 2.45 Å away) move about 0.4 Å inwards, and its 2 nearest Ga (at first 2.46 Å away) move about 0.05 Å inwards. At a charge of −1, its 2 nearest Al (at first 2.45 Å away) move about 0.35 Å inwards, and its 2 nearest Ga (at first 2.46 Å away) move about 0.35 Å inwards. At a charge of −2, with one unpaired electron and 65% of the atoms' spin on two Ga and two As, one Al atom nearby moves 1.1 Å towards the site, and then has 1 Al at 2.69 Å, 3 As at 2.70 to 2.81 Å and 2 Ga at 2.87 to 2.98 Å.", "The defect's own relaxation in DD-RSH-CAM gained 0.01 eV at +3, 0.01 eV at +2, 0.01 eV at +1, 0.01 eV at 0, 0.01 eV at −1, 0.01 eV at −2 and 0.02 eV at −3.", "At a charge of 0 the defect can capture a hole from the valence-band top, which frees 1.19 eV. The atoms then move, by 4.2 amu^½ Å in mass-weighted distance, and give 0.41 eV to phonons, so the emission peaks at 0.78 eV. Of that relaxation, 0.04 eV is the correction for the cell's size, mostly for the ions' polarisation beyond it. The motion and its forces are only those within the cell. By the forces that set off that motion, the phonons' mean energy is 22 meV, and so the Huang–Rhys factor is 19. That makes the band 0.22 eV wide at half its height in the cold, and 0.35 eV at 300 K. The two states' parabolas cross 0.37 eV up, which is the classical barrier to capture without light. Any error in DD-RSH-CAM's gap passes into these energies. Stiff modes rule the phonons' mean energy, so the Huang–Rhys factor is a lower bound. This hybrid's light wasn't checked against measurement.", "That near the valence-band top, and at so high a charge, (+3/+1) may not lie in the gap at all, given the error of the correction for the cell's size. That near the conduction-band bottom, and at so high a charge, (−1/−2) and (−2/−3) may not lie in the gap at all, given the error of the correction for the cell's size.", "The charges 0 and −2 are stable by 0.09 eV at most, which is within this method's error, so they may not all be stable.", "Another form of this crystal is 1 meV per atom lower, so this one may be unstable to a distortion that this supercell can't hold."]}, "run_times": {"this_property": ["Our DFT code, r²SCAN DFPT permittivity and Born charges with their ground state (4 atoms, 150 k-points, 968-point k-mesh for the density and further k-points of its own for the field's response): 30 s on 4 vCPUs (AMD EPYC).", "Our DFT code, RPA@r²SCAN dielectric matrix at one q-point with its ground state (4 atoms, 4 k-points, 819 empty bands, 150 eV screening cutoff): 9 s on 4 vCPUs (AMD EPYC).", "Our DFT code, DD-RSH-CAM single point (4 atoms, 245 k-points): 17 s on 16 vCPUs (AMD EPYC).", "Our DFT code, DD-RSH-CAM's screened stand-in single point with band energies (4 atoms, 245 k-points, bands at 2 k-points): 36 s on 16 vCPUs (AMD EPYC).", "Our DFT code, r²SCAN single point (4 atoms, 96 k-points): 5 s on 4 vCPUs (AMD EPYC).", "Our DFT code, HSE06 single point with band energies (4 atoms, 245 k-points, bands at 2 k-points): 21 s on 16 vCPUs (AMD EPYC).", "Our DFT code, r²SCAN single point with band energies (4 atoms, 245 k-points, bands at 4 k-points): 5 s on 4 vCPUs (AMD EPYC).", "Our DFT code, r²SCAN DFPT Γ-point phonons, permittivity and Born charges with their ground state (4 atoms, 150 k-points, 968-point k-mesh for the density and further k-points of its own for the field's response): 52 s on 4 vCPUs (AMD EPYC).", "pydefect, finite-size charge corrections, 37 runs: 2 to 3 s each on 4 vCPUs, summing to 77 s.", "Its runs, timed or not, include those on the perfect crystal, and the semilocal search for the defect's structures."]}}